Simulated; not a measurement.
{"formula": "CsAsBrF3", "space_group": "P-1", "property": "Bader charges", "method": {"name": "r²SCAN, with Bader's analysis of the density", "program": "our DFT code", "known_error": "In our tests on over 100 crystals, our DFT code's and VASP's mean charges of an element differed by 0.01 e in the median, and by about 0.3 e at most, in perchlorates, where our DFT code's match a calculation with all the electrons."}, "notes": ["A Bader charge is not an oxidation state: in a salt it's usually smaller, and in an alloy it also counts how the atoms share the space.", "Our own script averages the atoms' charges, and gives any maximum of the density on a bond between two like atoms of a non-metal or metalloid to those atoms.", "The remaining notes are on the crystal's structure and ground state.", "The gap of a halide in r²SCAN is typically 25 to 35% too narrow, by our tests."], "caution": "The crystal's structure or ground state is in some doubt; see the notes after the results.", "structure": {"cell": {"a": 4.91, "b": 8.19, "c": 8.865, "alpha": 115.59, "beta": 97.34, "gamma": 107.05}, "sites": [["Cs", "2i", -0.0029, 0.3331, 0.1751], ["As", "2i", 0.34, 0.1476, 0.7111], ["Br", "2i", 0.5041, 0.7897, 0.5861], ["F", "2i", 0.2709, 0.7411, 0.1972], ["F", "2i", 0.3023, 0.1305, 0.9034], ["F", "2i", 0.328, 0.3852, 0.8056]], "relaxed_in": "r²SCAN", "starting_structure": "a calculated one from the Open Quantum Materials Database"}, "values": {"mean_charges_e": {"Cs": 0.92, "As": 1.95, "Br": -0.69, "F": -0.72}, "mean_basin_volumes_Å3": {"Cs": 37.7, "As": 16.3, "Br": 42.3, "F": 16.3}}, "ground_state": {"method": "r²SCAN", "program": "our DFT code", "energy_above_hull_meV_per_atom": 0, "magnetic_order": "none"}, "notes_on_the_results": {"notes": ["The remaining notes are on the crystal's structure and ground state.", "Started from a learned potential's guess instead, DFT relaxes the crystal into another form, with space group C2/m and 23.91 Å³ per atom, which is 5 meV per atom lower."]}, "run_times": {"this_property": ["Our DFT code, r²SCAN single point with Bader charges (12 atoms, 144 k-points): 10 s on 16 vCPUs (AMD EPYC)."]}}